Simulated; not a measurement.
{"formula": "MgCdTe2", "space_group": "P3m1", "property": "point defect", "of": {"defect": "interstitial Cd"}, "method": {"name": "HSE06 supercell at one k-point, with the atoms held where r²SCAN+rVV10 left them after a search in PBEsol, and corrected for its size", "program": "VASP 6.6.1, with our DFT code for the band gap and the permittivities, and pydefect 0.10.1 for the correction", "known_error": "This sort of defect wasn't checked systematically, but donors' levels deeper than 0.1 eV were 0.3 eV from measured ones on average, and anion vacancies' 0.5 eV."}, "notes": ["Charges from +2 to 0 were calculated, in a supercell of 48 atoms whose images lie 11.8 Å apart. There, at one mean-value k-point, away from Γ, VASP relaxed seven defect structures with PBEsol, and then, with r²SCAN+rVV10, the best at each charge that the defect held. A relaxation stops, often at its first step in the second functional, once it is predicted to gain under 4 meV more in the first or 8 meV in the second, and that gain is counted. One that runs out of steps may have up to 50 meV left. The size correction (after Kumagai and Oba) uses a static permittivity of 8.5 to 8.7 by axis.", "Each charge's spin was chosen at a k-point that splits degenerate levels, and in PBEsol unless another came close there, so a higher one may be the true one. Only its likeliest places were calculated, so a lower one may have been missed. Only the nearest neighbours are listed, so longer bonds may be left out.", "The remaining notes are on the crystal's structure and ground state.", "The gap in r²SCAN+rVV10 is typically 20 to 30% too narrow, by our tests.", "With spin–orbit coupling a gap in r²SCAN+rVV10 is usually too narrow, so it needn't be nearer the real one than the gap without."], "caution": "Some of these results are doubtful; see the notes after them.", "values": {"host_band_gap_eV": 2.22, "stable_charges": [2, 1, 0], "further_charges_may_be_stable": true, "transition_levels": [{"charges": "+2/+1", "above_valence_band_eV": 0.99, "below_conduction_band_eV": 1.24}, {"charges": "+1/0", "above_valence_band_eV": 1.36, "below_conduction_band_eV": 0.87}]}, "structure": {"cell": {"a": 4.584, "c": 7.483}, "sites": [["Mg", "1a", 0, 0, 0], ["Cd", "1b", "1/3", "2/3", 0.4951], ["Te", "1a", 0, 0, 0.6266], ["Te", "1b", "1/3", "2/3", 0.1175]], "relaxed_in": "r²SCAN+rVV10", "starting_structure": "a calculated one from the Alexandria database"}, "ground_state": {"method": "r²SCAN+rVV10", "program": "our DFT code", "energy_above_hull_meV_per_atom": 4, "magnetic_order": "none"}, "notes_on_the_results": {"notes": ["VASP then ran HSE06 on three of the defect's structures and on the perfect cell, with the atoms held. Those are the states that were stable in r²SCAN or might become so, and the hybrid hasn't tested any other charge. The valence-band top is the perfect cell's highest level, moved by r²SCAN's step from its k-point to the true top, and the gap of 2.2 eV is HSE06's by our DFT code. These values leave out spin–orbit coupling, which narrows the ground state's gap by 0.25 eV.", "As the Fermi level rises through the gap, the defect's charge goes from +2 to +1, then 0. (+2/+1) lies 0.99 eV above the valence-band top and 1.24 eV below the conduction-band bottom. (+1/0) lies 1.36 eV above the valence-band top and 0.87 eV below the conduction-band bottom. No negative state was found to be stable in the gap.", "Counting from the valence-band top, the study from r²SCAN+rVV10's energies, in the same gap, has (+2/+1) at 0.93 eV; (+1/0) at 1.28 eV.", "At a charge of +2, it has 6 Te at 2.96 to 3.35 Å and 3 Mg at 3.20 Å. At a charge of +1, with one unpaired electron and 47% of the atoms' spin on one Cd, it has 6 Te at 3.05 to 3.44 Å, 3 Mg at 3.09 Å and 3 Cd at 3.66 Å. At a charge of 0, it has 3 Mg at 2.95 to 2.98 Å, 6 Te at 3.11 to 3.59 Å and 3 Cd at 3.52 to 3.57 Å.", "No run was made at a negative charge, since the search stops where PBEsol shows no level of the defect's own for more electrons, so such a state isn't ruled out.", "Another form of this crystal is 1 meV per atom lower, so this one may be unstable to a distortion that this supercell can't hold."]}, "run_times": {"this_property": ["Our DFT code, r²SCAN single point, 2 runs (4 atoms): 5 s (75 k-points) and 7 s (320 k-points) on 4 vCPUs (AMD EPYC).", "Our DFT code, r²SCAN single point with band energies, 3 runs (4 atoms): from 5 s (75 k-points, bands at 7 k-points) to 9 s (75 k-points, bands at 68 k-points) on 4 vCPUs (AMD EPYC), summing to 22 s.", "Our DFT code, HSE06 single point with band energies (4 atoms, 75 k-points, bands at 1 k-point): 17 s on 16 vCPUs (AMD EPYC).", "Our DFT code, r²SCAN DFPT Γ-point phonons, permittivity and Born charges with their ground state (4 atoms, 144 k-points, further k-points of its own for the field's response): 69 s on 4 vCPUs (AMD EPYC).", "pydefect, finite-size charge corrections, 9 runs: 2 to 3 s each on 4 vCPUs, summing to 19 s.", "Its runs, timed or not, include those on the perfect crystal, and the semilocal search for the defect's structures."]}}